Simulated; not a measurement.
{"formula": "La4FeSb2S10", "space_group": "Pbcm", "property": "relaxed structure and ground state", "method": {"name": "r²SCAN+D4", "program": "dft", "in_general": "The crystal is relaxed with density functional theory in a plane-wave PAW code, using r²SCAN+D4, with spin. That is r²SCAN, a meta-GGA functional, with the D4 correction for dispersion forces. DFT starts from a learned potential's guess (PET-MAD or PET-OMat) where that lies near the starting structure, and from the starting structure too where the guess goes far. A few collinear magnetic orders are tried wherever a moment survives, and the relaxation keeps the starting symmetry unless such an order lowers it. All this is at 0 K, for perfectly ordered crystals, without zero-point energy, spin–orbit coupling or a Hubbard U. D4 adds an attraction between pairs of atoms, whose strength goes by their elements, their numbers of neighbours and their estimated charges, and a term for triples. For many elements the pairs' strength can change abruptly with the number of neighbours, which put steps of up to 40 meV per atom in the energies of their measured crystals as we scaled the cells. Such steps turned up with Be, Na, Mg, K, Ca, Cr, Mn, Fe, Co, Ni, Rb, Sr, Tc, Ru, Pd, In, Sn, Cs, Ba, Eu, Re, Os, Tl and Pb, though seldom with some of them. Smaller ones, of up to about 7 meV per atom, also turned up with some of the other elements, most often Mo and W."}, "notes": ["The dispersion term of r²SCAN+D4 can change abruptly with an atom's number of neighbours. As we scaled measured crystals' cells, this put steps of up to 39 meV per atom in the energies of some with Fe. We didn't check this crystal or its elements' references for such a step. One could make its cell and energy wrong."], "values": {"volume_Å3_per_atom": 22.5, "density_g_per_cm3": 5.1, "formation_energy_eV_per_atom": -1.676, "band_gap_eV": 0.35, "least_direct_gap_eV": 0.35, "magnetic_order": "antiferromagnetic", "net_spin_moment_μB_per_formula_unit": 0.0, "largest_atomic_spin_moment_μB": 3.18}, "structure": {"cell": {"a": 15.055, "b": 7.643, "c": 13.296}, "sites": [["La", "4c", 0.1235, 0.25, 0], ["La", "4c", 0.6263, 0.25, 0], ["La", "4d", 0.1905, 0.6187, 0.25], ["La", "4d", 0.4376, 0.3779, 0.25], ["Fe", "4c", 0.3762, 0.25, 0], ["Sb", "4d", 0.0364, 0.9559, 0.25], ["Sb", "4d", 0.2841, 0.047, 0.25], ["S", "4d", 0.1261, 0.237, 0.25], ["S", "4d", 0.3737, 0.7602, 0.25], ["S", "8e", 0.044, 0.5759, 0.1043], ["S", "8e", 0.2082, 0.587, 0.6047], ["S", "8e", 0.2909, 0.0765, 0.6013], ["S", "8e", 0.4638, 0.088, 0.1045]], "relaxed_in": "r²SCAN+D4", "starting_structure": "a measured one from the Crystallography Open Database", "before_relaxation": {"space_group": "Pbcm", "cell": {"a": 15.066, "b": 7.59, "c": 13.341}, "sites": [["La", "4c", 0.1226, 0.25, 0], ["La", "4c", 0.627, 0.25, 0], ["La", "4d", 0.1897, 0.6206, 0.25], ["La", "4d", 0.4372, 0.377, 0.25], ["Fe", "4c", 0.3756, 0.25, 0], ["Sb", "4d", 0.0354, 0.9549, 0.25], ["Sb", "4d", 0.2842, 0.0488, 0.25], ["S", "4d", 0.125, 0.2397, 0.25], ["S", "4d", 0.3734, 0.7597, 0.25], ["S", "8e", 0.0436, 0.5775, 0.1047], ["S", "8e", 0.2082, 0.5843, 0.6052], ["S", "8e", 0.2897, 0.0763, 0.6024], ["S", "8e", 0.4647, 0.0863, 0.1049]]}}, "measured": ["Measured at an unlisted temperature: a = 15.066 Å, b = 7.590 Å and c = 13.341 Å (Zhao et al., Inorganic Chemistry, 2009; COD 4303798). The relaxed volume is 0.3% larger. In the measured cell, the relaxed fractional coordinates put every atom within 0.03 Å of its measured place."], "notes_on_the_results": {"notes": ["Relaxed La₄FeSb₂S₁₀: space group Pbcm, 68 atoms in the primitive cell, 22.50 Å³ per atom, 5.10 g/cm³", "Neighbours: La1 and La2 have 10 S at 3.07 to 3.33 Å. La3 has 8 S at 2.90 to 3.07 Å and 3 Sb (1 at 3.47, 1 at 3.56 and 1 at 3.64 Å). La4 has 8 S at 2.92 to 3.08 Å and 1 Sb at 3.43 Å. Fe has 4 S (2 at 2.28 and 2 at 2.29 Å) [FeS₄ tetrahedron]. Sb1 has 6 S (3 at 2.46 to 2.54 and 3 at 2.96 to 3.24 Å) and 1 La at 3.47 Å [2 more S at 3.49 Å]. Sb2 has 4 S (2 at 2.47, 1 at 2.57 and 1 at 2.79 Å) and 1 La at 3.43 Å [SbS₄, all to one side, with angles of 80, 84, 103 and 153°; 2 more S at 3.34 Å]. S1 has 3 Sb (1 at 2.54, 1 at 2.79 and 1 at 2.96 Å) and 3 La (1 at 3.07 and 2 at 3.33 Å). S2 has 1 Sb at 2.57 Å and 5 La at 2.96 to 3.33 Å. S3 has 1 Sb at 2.46 Å and 3 La (1 at 2.95, 1 at 3.09 and 1 at 3.17 Å). S4 has 2 Sb at 2.47 and 3.24 Å and 3 La (1 at 2.98, 1 at 3.11 and 1 at 3.19 Å). S5 and S6 have 1 Fe at 2.28 to 2.29 Å and 4 La at 2.90 to 3.23 Å. The shortest La–Fe distance is 3.59 Å, Sb–Sb 3.79 Å and Fe–Sb 3.92 Å.", "Formation energy: −1.676 eV per atom, from double hcp La (space group P6_3/mmc), ferromagnetic bcc Fe (space group Im-3m), rhombohedral Sb (space group R-3m) and orthorhombic S₈ (space group Fddd).", "Magnetism: antiferromagnetic, with no net moment. Spins are opposed in all of the Fe–Fe pairs at 5.34 Å and in none at 6.65 Å. The spins form (100) layers 3.7 to 11.3 Å apart, two up and two down. The moments within atomic spheres, whose radii are about 0.4 of each atom's shortest bond and so grow with it, are Fe ±3.18, S5 ±0.05, S6 ±0.06 μB.", "This is the lowest state found from 16 collinear starts. On the structure relaxed from parallel spins, rougher runs with fewer k-points give the states these energies in meV per Fe, by the share of Fe–Fe pairs that are opposed: this order (all at 5.34 Å, none at 6.65 Å and none at 11.96 Å), −9.1; all at 5.34 Å, none at 6.65 Å and all at 11.96 Å, −8.5; all at 5.34 Å, half at 6.65 Å and none at 11.96 Å, −6.0; all at 5.34 Å, half at 6.65 Å and all at 11.96 Å, −5.2; parallel, 0. With the full k-points, and relaxed only where that promised a gain, this state lies 8.6 meV per Fe below parallel spins. Relaxing this order promised next to no gain, so its structure is the one to which the parallel start relaxed. The list leaves out further states, from −4.2 up.", "Band gap (r²SCAN+D4): 0.35 eV, direct. That is in the zone of the magnetic cell, which is twice as large as the crystal's primitive cell and folds its bands."]}, "run_times": {"this_calculation": ["The learned potential PET-OMat, first guess at the structure, which DFT may not use (68 atoms): 11 s on 4 vCPUs (AMD EPYC).", "r²SCAN+D4 single point, 24 runs: from 17 s (68 atoms, 8 k-points, light settings) to 9.9 min (68 atoms, 32 k-points, spin-polarised) on 16 vCPUs, summing to 38 min.", "r²SCAN+D4 relaxation (68 atoms, 45 k-points, spin-polarised, 12 steps): 32 min on 16 vCPUs (Intel Xeon).", "r²SCAN+D4 single point with band energies, 2 runs (136 atoms, 18 k-points, spin-polarised): 14 min (bands at 9 k-points) and 35 min (bands at 34 k-points) on 16 vCPUs (Intel Xeon).", "Together these used 32 vCPU-hours."]}}